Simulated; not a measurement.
{"formula": "EuCu(CO3)2", "space_group": "C2/c", "property": "orbital make-up of the electronic states", "method": {"name": "r²SCAN+U (U = 3 eV on Cu), with Löwdin's projections of the states", "program": "our DFT code", "known_error": "In our tests on eleven compounds of Cr to Ni, VASP's U, which acts on other orbitals than our DFT code's, gave the d states 1 to 9 points more of the valence edge, in one made the lowest empty state another band's, and moved the d states' centre up by up to 0.4 eV and the anion's p down by up to 0.6 in the five where those were compared, while another choice of orbitals often changes a share by 10 to 60% of itself."}, "notes": ["Our DFT code projects the states on free atoms' orbitals, made orthogonal by Löwdin's method, and our own script averages over energy, so counts and shares are approximate.", "A shell's centre is the mean energy of the middle 80% of its filled states, over all its element's atoms, and its marks are the means around their 10% and 90% points. Its count includes its share of the bonds, so a formally empty shell has one too.", "What a shell has below the lowest energy that is counted, as in the 2s bands of N, O and F, is left out, so its count can be short.", "Energies are from the Fermi level, and states are counted down to −12 eV. A shell may have gaps between its marks, so its centre is a mean and needn't be a level. Weight in a distant band can pull a mark far out, and the centre too.", "The U lowers the filled states of the shell that it acts on and raises the empty ones, so these figures depend on its size.", "Densities of states are of both spins, and are converged to about 5%, except beside narrow peaks and in dips. Those at the Fermi level are averaged over about 0.1 eV, so beside a steep edge they take in its tail.", "The rest of the states lies in shells that aren't named, such as most elements' outer s, or in no orbital, as between the atoms. Most metals' empty p shells aren't projected on, so their neighbours' counts and shares take in part of that weight.", "The d shell of Eu is wide enough to take in part of the neighbours' states, so its weight in the filled states and at the Fermi level can be too high.", "These states are calculated without spin–orbit coupling, which would split Eu 4f.", "The remaining notes are on the crystal's structure and ground state.", "r²SCAN can make the volume of a compound of divalent Eu 5% too small. It also binds trivalent Eu too weakly, by about 0.6 eV for each Eu atom beyond its usual error, in our test against measurement.", "r²SCAN+U can choose the wrong magnetic order, or give one to a crystal that really has none."], "caution": "The crystal's structure or ground state is in some doubt; see the notes after the results.", "values": {"filled_shells": {"Eu 5d": {"electrons_per_atom": 1.0, "centre_eV": -5.73, "lower_mark_eV": -9.4, "upper_mark_eV": -2.5}, "Eu 4f": {"electrons_per_atom": 6.5, "centre_eV": -0.79, "lower_mark_eV": -1.2, "upper_mark_eV": -0.4}, "Cu 3d": {"electrons_per_atom": 9.6, "centre_eV": -2.74, "lower_mark_eV": -4.7, "upper_mark_eV": -1.4}, "C 2p": {"electrons_per_atom": 1.4, "centre_eV": -7.79, "lower_mark_eV": -8.5, "upper_mark_eV": -6.3}, "O 2p": {"electrons_per_atom": 4.7, "centre_eV": -4.99, "lower_mark_eV": -8.9, "upper_mark_eV": -2.2}}, "states_at_the_fermi_level_per_eV_per_atom": 0.69, "mean_states_per_eV_per_atom_in_ranges_from_the_fermi_level": {"−1.5 to 0 eV": 0.53, "−0.3 to 0 eV": 0.34, "0 to 0.3 eV": 0.33, "0 to 1.5 eV": 0.066}, "shares_at_the_fermi_level_percent": {"Eu 4f": 51, "Cu 3d": 30, "O 2p": 12, "C 2p": 1, "the rest": 5}, "states_at_the_fermi_level_per_eV_per_atom_of_its_element": {"Eu 5d": 0.032, "Eu 4f": 3.55, "Cu 3d": 2.12, "C 2p": 0.021, "O 2p": 0.14}}, "structure": {"cell": {"a": 10.072, "b": 7.689, "c": 6.977, "beta": 123.62}, "sites": [["Eu", "4e", 0, 0.1897, 0.25], ["Cu", "4e", 0, 0.7025, 0.25], ["C", "8f", 0.2378, 0.4419, 0.1344], ["O", "8f", 0.1189, 0.0781, 0.6894], ["O", "8f", 0.1358, 0.3166, 0.0737], ["O", "8f", 0.2005, 0.4188, 0.5174]], "relaxed_in": "r²SCAN+U (U = 3 eV on Cu)", "starting_structure": "a guess, made by putting other elements into another crystal's structure, and relaxing or resizing it with learned potentials"}, "ground_state": {"method": "r²SCAN+U", "program": "our DFT code", "energy_above_hull_meV_per_atom": 0, "magnetic_order": "ferrimagnetic"}, "notes_on_the_results": {"notes": ["Within 1.5 eV of the Fermi level the density of states, per eV and atom and averaged over about 0.1 eV, is highest (1.52) at −0.55 eV. It stays above half of that from −0.68 to −0.48 eV. Within 1.5 eV of the Fermi level it is lowest (0.000) at the upper end of that range.", "The remaining notes are on the crystal's structure and ground state.", "The lowest calculated mixture of competing phases rests on the fitted energy of Cu, with which that metal's compounds are usually off by 0.1 eV for each of its atoms, and seldom by over 0.3. Alloys and other metal-rich compounds of Cu are left out in r²SCAN+U, and one of them might lower the mixture.", "Its Eu has a moment of about 6 μB, which marks it as trivalent, or nearly so. The real trivalent ion has no moment in its ground state, since its orbital moment, which is left out here, cancels its spin. r²SCAN+U also puts its one empty majority-spin 4f level at or just above the Fermi level, which closes any real gap or makes it far too narrow.", "The electrons with a U may settle in several states, and this is the lowest that a search found in this cell.", "r²SCAN puts europium's filled 4f states too high, which often closes a gap, and then makes its magnetic order unreliable. In that functional the crystal's electrons nearly fill whole bands, so the real one may well be a semiconductor."]}, "run_times": {"this_property": ["Our DFT code, r²SCAN+U single point with density of states (20 atoms, 6×6×6 k-mesh, 12×12×12 k-mesh for the density of states, spin-polarised): 5.5 min on 16 vCPUs (Intel Xeon)."]}}